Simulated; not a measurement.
{"material": "amorphous SiO₂/largely crystalline HfO₂ with an oxide layer of 75% Mo and 25% Dy", "family": "dipole layers between amorphous silica and largely crystalline hafnia", "design": {"dopant": "Mo", "codopant": "Dy", "share": 25}, "added_cations_1e14_per_cm2": {"Dy": 1.81, "Mo": 5.44}, "method": "Learned potentials made this structure. NEP89 quenched the two films, and PET-MAD relaxed them, and then, with every mass set to 25 u, melted the middle of the stack at 5000 K, held it at 3200 K for 4.5 ps, cooled it to 1400 K in 9 ps and then to 100 K, and relaxed it. r²SCAN in our DFT code at 500 eV (PAW, Γ point, dipole correction) then relaxed it for up to 12 steps, towards 0.12 eV/Å. Atoms tagged 0 stayed where the potentials put them, and those tagged 2 moved as one body. The undoped stacks' and crystalline oxides' values were calculated beforehand in our DFT code, with the same PAW files. A threshold shift is the vacuum step of a blank, which is the same stack with a layer of HfO₂, less this stack's. The learned potential is poor for open 4f shells, so it melted Y in place of Dy, and only the DFT relaxation tells the two apart. There Dy is trivalent, with its 4f electrons held in the core, so their levels are left out of the gap.", "check_against_measurements": "This method missed its check: for six elements, differences between mean shifts were 0.32 V off, where 0.25 was allowed and predicting no change gives 0.44. That supports a large change's direction, and not its size. The other quantities are unchecked. Measured with Dy alone, in other stacks: about −0.25 V from a 1 nm cap, of which an unknown share reached the interface (Van Elshocht et al., Journal of Vacuum Science and Technology B 27, 209, 2009). No measured shift was compared for Mo.", "limits": "There is no silicon channel, gate metal or fixed charge, and the layer was put at the interface by hand. The potentials have no explicit long-range electrostatics. PET-MAD's energies favour large dipoles more than r²SCAN's do, so it probably exaggerates differences between layers. The slab's free faces can set its gap. The melt's height is fixed by an assumed volume for each oxide, which the added thickness mostly repeats.", "note": "This is one small glass. Its step scatters from glass to glass by 0.6 to 1.2 V, depending on the layer, so only the mean of many is a prediction. A state's shares are as our DFT code divides it among the atoms, and another division would give other shares.", "caution": "Some of these results are doubtful; see the notes after them.", "zero_of_the_shifts": "The blank only adds HfO₂ to HfO₂, which should shift nothing, yet its vacuum step lies 0.26 ± 0.05 V from that of the stack with no layer, for an unknown cause. So the zero of these shifts is unsure by about that much, and those from the blank were mostly more negative than the measured ones. This layer's mean shift is negative from the blank and positive from the stack with no layer, so the calculation doesn't show which way it moves a threshold.", "threshold_shift_of_all_cells_V": {"mean": -0.153, "standard_error": 0.077, "cells": 123, "mean_from_the_stack_with_no_layer": 0.105}, "r2SCAN": {"vacuum_step_hafnia_less_silica_eV": -0.977, "slab_gap_eV": 2.088, "highest_filled_state_shares": {"O": 0.95, "Si": 0.0, "Hf": 0.05, "Mo": 0.0, "Dy": 0.0}, "lowest_empty_state_shares": {"O": 0.36, "Si": 0.0, "Hf": 0.03, "Mo": 0.61, "Dy": 0.0}, "threshold_shift_V": -0.077, "largest_force_left_eV_per_angstrom": 2.304, "dopants": {"Dy": {"effective_coordination_number": 5.8, "oxygen_bond_angstrom": 2.257, "share_of_its_oxygens_on_Si": 0.17, "share_of_its_oxygens_on_Hf": 0.5}, "Mo": {"effective_coordination_number": 3.87, "oxygen_bond_angstrom": 1.778, "share_of_its_oxygens_on_Si": 0.13, "share_of_its_oxygens_on_Hf": 0.39}}, "Si_O_Si_bridges": 44, "oxygens_on_one_Si": 8, "O_O_bonds": 0}, "structure_from_the_learned_potentials": {"cell_angstrom": [10.5, 10.5, 31.0], "elements": "O Si O O O Si Si Si Si O O Si O O Si O O Si O O O Si O O O O O Si Si Si O O O O O Si O Si O Si O O O Si Si O O O Si Si O O Si O Si O O O O O O Si O O Si O O O O O O Si Hf O O Hf O Hf O Hf O O Hf O Hf O O O O O Hf Hf Hf O O Hf O O O Hf O Hf O Hf O O O O Hf Hf Hf Hf O Hf O O O Hf O O O O O Hf O Hf O O O O Hf O O O O Hf O O O O O Hf O O Mo O O Dy O O Mo Mo O O O O O O O Mo O O O O O O O O O O Mo Mo Dy", "tags": "00010110100001111010110111100011010001011100000110011110100001100101011122221121112222111111222122112222111122111222211221212211111221112122221111111111111111111111111111111", "positions_angstrom": [[9.705, 2.914, 5.531], [5.353, 4.503, 6.942], [2.316, 9.972, 6.055], [5.847, 3.886, 10.897], [0.91, 6.389, 7.871], [7.844, 8.698, 12.254], [2.701, 9.792, 11.918], [0.956, 6.766, 6.272], [2.075, 7.113, 11.847], [6.154, 0.969, 8.137], [7.594, 1.298, 5.969], [10.492, 2.656, 8.681], [0.578, 3.699, 7.585], [8.044, 8.369, 10.659], [4.777, 2.693, 11.09], [1.548, 7.19, 10.302], [2.386, 10.193, 10.366], [9.18, 1.547, 6.307], [5.402, 10.134, 10.338], [6.654, 5.392, 6.562], [0.772, 4.443, 11.791], [10.341, 10.403, 12.165], [1.204, 1.643, 9.059], [9.401, 4.762, 17.979], [6.609, 9.713, 12.565], [5.68, 1.707, 12.016], [9.325, 6.016, 10.354], [7.882, 5.614, 7.568], [3.874, 9.891, 6.592], [2.011, 6.292, 9.057], [10.329, 10.451, 10.548], [6.608, 6.238, 10.3], [5.508, 2.968, 6.424], [2.95, 5.713, 12.022], [10.183, 0.298, 5.958], [0.75, 9.684, 6.521], [4.953, 0.424, 5.889], [8.033, 6.958, 9.888], [9.308, 1.839, 7.906], [2.329, 4.431, 11.229], [10.082, 1.377, 12.839], [3.312, 3.212, 11.612], [0.666, 5.363, 5.449], [6.073, 1.426, 6.571], [3.725, 6.947, 6.754], [9.153, 5.271, 6.723], [5.13, 4.514, 8.563], [2.248, 4.775, 9.643], [9.75, 4.585, 11.08], [10.303, 4.247, 6.264], [4.221, 5.457, 6.297], [9.861, 3.397, 9.977], [1.074, 0.078, 9.488], [8.706, 4.434, 12.306], [6.294, 4.78, 9.66], [3.804, 10.355, 8.156], [1.105, 6.272, 19.316], [2.442, 7.147, 5.818], [4.506, 8.368, 6.517], [0.769, 9.697, 8.154], [0.193, 8.203, 6.055], [5.453, 0.1, 11.905], [3.962, 0.053, 12.544], [7.91, 7.113, 8.218], [4.909, 0.551, 9.106], [3.174, 8.264, 12.0], [7.689, 4.542, 8.789], [4.361, 1.936, 9.726], [3.37, 6.848, 8.351], [1.32, 10.04, 12.718], [0.881, 7.117, 12.874], [1.733, 6.203, 17.798], [0.873, 6.497, 25.113], [0.864, 2.495, 23.545], [0.872, 5.02, 23.729], [4.371, 1.243, 25.125], [2.573, 1.091, 21.645], [2.581, 4.895, 20.257], [2.622, 5.347, 25.545], [2.716, 10.128, 20.201], [3.959, 3.358, 19.675], [7.673, 8.793, 19.898], [6.12, 3.907, 24.019], [6.122, 0.095, 25.551], [0.869, 1.24, 25.124], [7.868, 10.274, 23.73], [5.977, 3.621, 21.789], [4.428, 0.798, 19.892], [2.742, 7.444, 17.495], [2.657, 8.909, 21.886], [9.545, 4.807, 20.089], [4.353, 2.174, 21.431], [7.871, 6.496, 25.115], [4.367, 7.744, 23.537], [0.871, 10.275, 23.723], [6.084, 10.131, 20.306], [2.619, 2.537, 25.499], [7.866, 2.497, 23.539], [4.339, 8.791, 19.917], [0.851, 2.296, 21.437], [6.123, 7.786, 25.493], [7.87, 1.245, 25.123], [4.372, 10.272, 23.736], [2.621, 3.905, 24.023], [9.636, 3.632, 21.906], [2.594, 10.384, 17.852], [8.687, 7.343, 17.188], [6.175, 6.396, 21.728], [6.12, 9.158, 24.021], [9.62, 9.161, 24.009], [4.388, 7.439, 21.419], [7.804, 5.526, 13.711], [3.21, 9.321, 15.257], [4.371, 6.491, 25.12], [2.614, 7.789, 25.49], [9.613, 2.541, 25.501], [7.866, 7.746, 23.53], [0.872, 7.658, 21.379], [6.06, 4.123, 18.291], [9.622, 5.352, 25.543], [4.37, 5.02, 23.73], [4.684, 5.039, 16.357], [9.621, 7.792, 25.48], [6.279, 4.956, 20.277], [4.367, 2.493, 23.54], [2.619, 9.158, 24.015], [2.523, 6.408, 21.581], [9.702, 1.137, 21.415], [0.848, 3.758, 20.033], [6.075, 8.884, 21.911], [7.922, 7.507, 21.391], [9.622, 0.097, 25.541], [6.121, 5.345, 25.543], [9.8, 6.357, 21.38], [7.919, 3.591, 20.059], [7.887, 2.141, 21.415], [2.616, 0.095, 25.544], [2.687, 4.858, 18.029], [7.87, 5.024, 23.728], [0.873, 7.746, 23.526], [6.118, 2.538, 25.494], [9.619, 3.909, 24.024], [6.082, 1.076, 21.795], [9.607, 8.839, 21.85], [9.06, 5.823, 16.579], [5.189, 9.129, 17.125], [4.269, 2.353, 17.036], [9.46, 10.084, 19.872], [7.629, 0.863, 19.834], [0.731, 6.04, 16.545], [4.397, 3.816, 17.849], [4.245, 5.209, 14.625], [3.269, 6.646, 14.61], [0.841, 2.75, 17.417], [5.753, 5.126, 13.633], [3.025, 4.014, 14.328], [7.864, 6.091, 19.87], [1.196, 1.113, 19.537], [0.977, 0.846, 15.617], [3.513, 9.044, 16.885], [9.535, 6.022, 14.676], [9.199, 9.438, 12.736], [0.989, 8.992, 19.889], [4.436, 5.875, 19.972], [9.882, 0.364, 17.738], [7.559, 5.159, 15.781], [8.774, 1.723, 15.341], [2.681, 3.64, 21.889], [7.601, 7.328, 13.049], [0.237, 3.514, 14.647], [10.294, 1.834, 14.633], [0.959, 1.088, 17.657], [1.128, 5.582, 14.305]]}, "structure_after_r2SCAN": {"cell_angstrom": [10.5, 10.5, 31.0], "elements": "O Si O O O Si Si Si Si O O Si O O Si O O Si O O O Si O O O O O Si Si Si O O O O O Si O Si O Si O O O Si Si O O O Si Si O O Si O Si O O O O O O Si O O Si O O O O O O Si Hf O O Hf O Hf O Hf O O Hf O Hf O O O O O Hf Hf Hf O O Hf O O O Hf O Hf O Hf O O O O Hf Hf Hf Hf O Hf O O O Hf O O O O O Hf O Hf O O O O Hf O O O O Hf O O O O O Hf O O Mo O O Dy O O Mo Mo O O O O O O O Mo O O O O O O O O O O Mo Mo Dy", "tags": "00010110100001111010110111100011010001011100000110011110100001100101011122221121112222111111222122112222111122111222211221212211111221112122221111111111111111111111111111111", "positions_angstrom": [[9.705, 2.914, 5.531], [5.353, 4.503, 6.942], [2.316, 9.972, 6.055], [5.834, 3.88, 10.896], [0.91, 6.389, 7.871], [7.838, 8.677, 12.249], [2.656, 9.805, 11.944], [0.956, 6.766, 6.272], [2.002, 7.09, 11.868], [6.154, 0.969, 8.137], [7.594, 1.298, 5.969], [10.492, 2.656, 8.681], [0.578, 3.699, 7.585], [8.021, 8.364, 10.656], [4.761, 2.691, 11.089], [1.537, 7.192, 10.304], [2.361, 10.173, 10.379], [9.18, 1.547, 6.307], [5.394, 10.128, 10.337], [6.654, 5.392, 6.562], [0.744, 4.428, 11.779], [10.292, 10.427, 12.191], [1.204, 1.643, 9.059], [8.895, 5.056, 18.103], [6.615, 9.709, 12.563], [5.656, 1.697, 12.014], [9.318, 6.015, 10.355], [7.882, 5.614, 7.568], [3.874, 9.891, 6.592], [2.011, 6.292, 9.057], [10.311, 10.483, 10.568], [6.601, 6.234, 10.293], [5.508, 2.968, 6.424], [2.925, 5.724, 12.006], [10.183, 0.298, 5.958], [0.75, 9.684, 6.521], [4.953, 0.424, 5.889], [8.031, 6.953, 9.885], [9.308, 1.839, 7.906], [2.304, 4.433, 11.234], [9.884, 1.348, 12.888], [3.295, 3.212, 11.592], [0.666, 5.363, 5.449], [6.073, 1.426, 6.571], [3.725, 6.947, 6.754], [9.153, 5.271, 6.723], [5.13, 4.514, 8.563], [2.238, 4.778, 9.642], [9.719, 4.578, 11.085], [10.303, 4.247, 6.264], [4.221, 5.457, 6.297], [9.847, 3.392, 9.971], [1.056, 0.08, 9.498], [8.652, 4.437, 12.29], [6.292, 4.772, 9.66], [3.804, 10.355, 8.156], [0.762, 6.413, 19.338], [2.442, 7.147, 5.818], [4.506, 8.368, 6.517], [0.769, 9.697, 8.154], [0.193, 8.203, 6.055], [5.445, 0.088, 11.906], [3.956, 0.021, 12.543], [7.91, 7.113, 8.218], [4.909, 0.551, 9.106], [3.057, 8.266, 12.098], [7.689, 4.542, 8.789], [4.355, 1.931, 9.725], [3.37, 6.848, 8.351], [1.289, 10.143, 12.74], [0.797, 7.045, 12.886], [1.441, 6.32, 17.875], [0.165, 6.514, 25.284], [0.156, 2.512, 23.715], [0.164, 5.037, 23.9], [3.663, 1.26, 25.296], [1.84, 1.131, 21.844], [1.931, 4.939, 20.394], [1.914, 5.363, 25.716], [1.983, 10.169, 20.41], [3.361, 3.411, 19.873], [6.995, 8.796, 20.049], [5.412, 3.923, 24.19], [5.414, 0.112, 25.722], [0.161, 1.257, 25.295], [7.16, 10.29, 23.901], [5.289, 3.626, 21.983], [3.682, 0.824, 20.078], [2.566, 7.475, 17.594], [1.955, 8.935, 22.071], [8.814, 4.817, 20.213], [3.648, 2.178, 21.619], [7.163, 6.513, 25.286], [3.659, 7.76, 23.708], [0.163, 10.292, 23.894], [5.375, 10.142, 20.373], [1.911, 2.554, 25.67], [7.158, 2.513, 23.71], [3.547, 8.793, 20.068], [0.146, 2.375, 21.598], [5.415, 7.803, 25.663], [7.162, 1.261, 25.294], [3.664, 10.288, 23.907], [1.913, 3.921, 24.194], [8.953, 3.679, 22.063], [1.909, 10.35, 18.047], [8.646, 7.665, 17.07], [5.48, 6.406, 21.922], [5.412, 9.175, 24.191], [8.912, 9.178, 24.18], [3.69, 7.467, 21.598], [7.674, 5.503, 13.71], [3.142, 9.52, 15.661], [3.663, 6.508, 25.291], [1.906, 7.806, 25.661], [8.905, 2.557, 25.672], [7.158, 7.763, 23.701], [0.194, 7.707, 21.569], [5.48, 4.07, 18.497], [8.914, 5.368, 25.714], [3.662, 5.037, 23.9], [4.36, 4.746, 16.388], [8.913, 7.808, 25.651], [5.557, 4.961, 20.484], [3.659, 2.509, 23.711], [1.911, 9.174, 24.186], [1.825, 6.413, 21.758], [9.017, 1.182, 21.544], [0.166, 3.854, 20.162], [5.356, 8.904, 22.028], [7.223, 7.533, 21.549], [8.914, 0.113, 25.712], [5.413, 5.361, 25.714], [9.163, 6.396, 21.414], [7.228, 3.592, 20.227], [7.17, 2.138, 21.582], [1.908, 0.111, 25.715], [2.25, 4.875, 18.06], [7.162, 5.04, 23.898], [0.165, 7.762, 23.697], [5.41, 2.554, 25.665], [8.911, 3.925, 24.195], [5.374, 1.081, 21.926], [8.895, 8.856, 22.019], [8.808, 6.052, 16.624], [4.74, 9.749, 17.881], [3.64, 2.227, 17.314], [8.749, 10.116, 20.025], [6.921, 0.882, 19.986], [0.477, 6.179, 16.585], [3.838, 3.743, 18.015], [4.122, 5.14, 14.662], [3.175, 6.601, 14.711], [0.151, 2.77, 17.492], [5.654, 5.057, 13.688], [2.896, 4.023, 14.194], [7.137, 6.093, 20.053], [0.53, 1.194, 19.674], [0.352, 0.757, 15.8], [3.156, 9.231, 17.304], [9.386, 5.726, 14.749], [9.213, 9.372, 12.734], [0.27, 9.049, 20.079], [3.768, 5.937, 20.15], [9.18, 0.438, 17.899], [7.242, 5.639, 15.813], [8.472, 2.384, 15.17], [1.976, 3.676, 22.04], [7.586, 7.303, 13.046], [0.453, 3.398, 14.601], [10.034, 1.927, 14.655], [0.268, 1.122, 17.822], [1.023, 5.589, 14.407]]}, "notes_on_the_results": {"known_limit": "Where our DFT code holds a lanthanide's 4f shell in the core, it uses pslibrary's PAW files with an added f projector. That projector was set by agreement with VASP, so a repeat in VASP isn't wholly independent. "}, "run_times": ["melt and quench of 2 cells with the learned potential PET-MAD, 64 runs (173 atoms): 3,286 to 8,444 s each on 4 vCPUs (AMD EPYC, Intel Xeon).", "r²SCAN relaxation in our DFT code, 126 runs (173 atoms): 131 to 970 s each on 16 vCPUs (AMD EPYC, Intel Xeon).", "HSE06 single point in our DFT code, 4 runs (173 atoms): 811 to 1,374 s each on 16 vCPUs (AMD EPYC, Intel Xeon)."]}